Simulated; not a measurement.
{"formula": "Ag6In3Ga2", "space_group": "P-1", "property": "relaxed structure and formation energy", "method": {"name": "r²SCAN", "program": "dft", "known_error": "On alloys and other crystals with few anions or none in our tests, it missed measured formation enthalpies by 0.05 eV per atom and volumes by 1.5% on average. Its competing phases and elements may have used any of our builds. Put on one zero, their energies agreed within 0.13 meV per atom in nine of ten, but about one magnetic run in fifty ended in another state."}, "notes": ["A learned potential took the relaxation's first steps, and DFT finished it. No distortion of lower symmetry was looked for, except any that an order of spins or orbitals brings, so the crystal may be unstable against one.", "The hull is built from a list of measured and predicted phases of these elements, in the same method. Most of those were relaxed by a learned potential and then loosely by DFT, which in a few left the potential's cell as it was.", "In our tests the cohesive energies of 22 transition metals missed by 0.4 eV per atom on average, and a compound carries its elements' errors in proportion.", "The states at the Fermi level are averaged over about 0.1 eV.", "A label such as Ag1 counts that element's sites, in the structure's order.", "The formation energy is relative to fcc Ag, tetragonal In and α-Ga.", "Our list of phases has no other structure of this formula, so none was compared."], "structure": {"cell": {"a": 5.197, "b": 6.762, "c": 7.182, "alpha": 70.08, "beta": 67.93, "gamma": 75.77}, "sites": [["Ag", "2i", 0.0864, 0.7884, 0.6409], ["Ag", "2i", 0.0961, 0.6103, 0.2887], ["Ag", "2i", 0.4193, 0.9416, 0.2203], ["In", "1a", 0, 0, 0], ["In", "2i", 0.3083, 0.4231, 0.9211], ["Ga", "2i", 0.3666, 0.2124, 0.4544]], "relaxed_in": "r²SCAN", "before_relaxation": {"source": "a calculated one from the Alexandria database", "space_group": "P-1", "cell": {"a": 5.275, "b": 6.804, "c": 7.232, "alpha": 69.62, "beta": 68.72, "gamma": 76.97}, "sites": [["Ag", "2i", 0.095, 0.7899, 0.6436], ["Ag", "2i", 0.1049, 0.6059, 0.2865], ["Ag", "2i", 0.4128, 0.952, 0.2202], ["In", "1a", 0, 0, 0], ["In", "2i", 0.3072, 0.4135, 0.9239], ["Ga", "2i", 0.3551, 0.2142, 0.4636]]}}, "values": {"formation_energy_eV_per_atom": 0.021, "energy_above_hull_meV_per_atom": 67, "cohesive_energy_eV_per_atom": 2.71, "band_gap_eV": 0.0, "states_at_fermi_level_per_eV_per_atom": 0.27, "unenhanced_sommerfeld_coefficient_mJ_per_K2_per_mol_of_atoms": 0.63, "density_g_per_cm3": 8.62, "volume_Å3_per_atom": 19.81, "magnetic_order": "none", "dimensions_of_bonding": 3, "is_polar": false, "nearest_neighbours_Å": {"Ag–Ga": 2.66, "Ag–In": 2.81}, "neighbours": {"Ag1": "3 Ga (1 at 2.66, 1 at 2.69 and 1 at 3.18 Å), 5 Ag at 2.83 to 3.13 Å and 3 In (1 at 2.90, 1 at 3.11 and 1 at 3.20 Å)", "Ag2": "2 Ga at 2.72 and 2.80 Å, 4 Ag at 2.79 to 3.13 Å and 4 In at 2.81 to 3.10 Å", "Ag3": "2 Ga at 2.74 and 2.79 Å, 4 Ag at 2.82 to 2.93 Å and 4 In at 2.83 to 3.29 Å", "In1": "8 Ag at 2.81 to 3.20 Å and 2 In at 3.40 Å", "In2": "7 Ag at 2.83 to 3.29 Å, 3 In (1 at 3.01, 1 at 3.14 and 1 at 3.40 Å) and 1 Ga at 3.21 Å", "Ga": "7 Ag (6 at 2.66 to 2.80 and 1 at 3.18 Å), 1 Ga at 2.84 Å and 1 In at 3.21 Å"}, "lowest_mixture_of_other_formulas": [{"formula": "Ag3In", "space_group": "Pmmn", "share_of_atoms": 0.654, "formation_energy_eV_per_atom": -0.054, "structure_is_by_analogy": true}, {"formula": "Ga", "share_of_atoms": 0.182}, {"formula": "AgIn2", "space_group": "Fm-3m", "share_of_atoms": 0.164, "formation_energy_eV_per_atom": -0.066, "structure_is_by_analogy": true}], "energy_above_that_mixture_meV_per_atom": 67}, "notes_on_the_results": {"notes": ["The AgIn₂ in the mixture lies 19 meV per atom below a measured form, which is in space group I4/mcm (COD 1509415).", "No lower state came from starting with parallel spins."]}, "run_times": {"relaxation_and_ground_state": ["The learned potential PET-MAD, first guess at the structure, which DFT may not use (11 atoms): 18 s on 4 vCPUs (Intel Xeon).", "r²SCAN single point (11 atoms, 48 k-points, spin-polarised): 29 s on 4 vCPUs (Intel Xeon).", "r²SCAN single point, 4 runs (11 atoms): from 12 s (175 k-points, light settings) to 26 s (420 k-points) on 16 vCPUs (Intel Xeon), summing to 76 s.", "r²SCAN relaxation, 2 runs (11 atoms): 37 s (175 k-points, 9 steps) and 73 s (420 k-points, 5 steps) on 16 vCPUs (Intel Xeon).", "r²SCAN single point with band energies (11 atoms, 240 k-points, bands at 554 k-points): 73 s on 16 vCPUs (Intel Xeon).", "Together these used 72 vCPU-minutes."]}}